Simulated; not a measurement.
{"formula": "MoC", "space_group": "P-6m2", "property": "lattice thermal conductivity", "of": {"temperature_K": 600}, "method": {"name": "the phonons' Boltzmann equation with three-phonon, four-phonon and isotope scattering but none by electrons, and wave-like tunnelling between branches, on forces from r²SCAN", "program": "The DFT code, phono3py 4.13 and FourPhonon 1.3, with our own scripts for the force constants", "known_error": "In our test on six metals, against the lattice's part in published calculations that have the electrons' scattering, three came within 15% and three were about 2 to 4 times too high, and four carbides and nitrides that we checked for their high values were 4 to 9 times too high."}, "notes": ["The conductivity is a mean over directions, for the perfect lattice as it is at 0 K, whether or not that survives to this temperature.", "The force constants were fitted to the forces in 86 randomly displaced supercells, without the long-range forces of Born charges, which need a gap.", "In r²SCAN the crystal has no gap, or one of under 0.1 eV. Heat that electrons carry, which is most of a good metal's, is left out, and so is their scattering of phonons. In our test, InAs, InSb and black phosphorus, whose calculated gaps are under 0.1 eV, came within 13% of their measured conductivities. Cu, TiC and θ-TaN came within 15% of the lattice's part in published calculations that have that scattering, but W was 4 times as high. Al was about 2 to 3.5 times as high as published even without it.", "The strongest bonds set the cubic forces' share, which says little of a loosely held atom.", "The carriers' medians are weighted by the heat that each mode carries, and that of the free path needn't be the product of the other two. These medians follow whichever modes still carry the heat, so more scattering can raise them.", "Branches are counted from the lowest at each wavevector.", "The phonons' mesh has 10,143 wavevectors, and a listed mode's share of the heat is that of all its equivalent wavevectors together. The modes nearest Γ also stand for the longer waves that the mesh misses, so their shares, and those of the lowest frequencies, depend on the mesh.", "The grains' walls are taken to scatter every phonon.", "The heat capacity and the diffusivity too are the vibrations' alone.", "The supercells' electrons are smeared by 0.2 eV, which weakens any anomaly that comes from the Fermi surface.", "Wavevectors q are in the reciprocal axes of the conventional cell."], "caution": "Some of these results are doubtful; see the notes after them.", "structure": {"cell": {"a": 2.911, "c": 2.817}, "sites": [["Mo", "1a", 0, 0, 0], ["C", "1d", "1/3", "2/3", 0.5]], "relaxed_in": "r²SCAN", "starting_structure": "a calculated one from the Materials Project"}, "values": {"conductivity_W_per_m_K": 100, "conductivity_by_axis_W_per_m_K": {"a": 99, "b": 99, "c": 110}, "isotopically_pure_conductivity_W_per_m_K": 160, "conductivity_in_100_nm_grains_W_per_m_K": 46, "lattice_thermal_diffusivity_mm2_per_s": 29, "isochoric_heat_capacity_MJ_per_m3_K": 3.62, "heat_carriers": {"median_free_path_nm": 140, "median_speed_km_per_s": 4.8, "median_lifetime_ps": 28, "percent_of_heat_capacity_that_carries_half_the_heat": 3.2}, "frequency_below_which_heat_is_carried_cm-1": {"50%": 181, "90%": 255}, "percent_of_heat_by_frequency_cm-1": {"0 to 50": 3, "50 to 100": 10, "100 to 150": 18, "150 to 200": 33, "200 to 250": 25, "250 to 300": 6, "over 300": 5}, "percent_of_heat_by_branch": {"1": 34, "2": 33, "3": 30, "4": 1, "5": 1, "6": 1}, "modes_that_carry_the_most_heat": [{"branch": 3, "at": "q = (1/21, 0, 0)", "equivalent_wavevectors": 6, "frequency_cm-1": 55, "speed_km_per_s": 8.6, "lifetime_ps": 180, "percent_of_heat": 3.0}, {"branch": 2, "at": "q = (1/21, 0, 1/23)", "equivalent_wavevectors": 12, "frequency_cm-1": 48, "speed_km_per_s": 5.8, "lifetime_ps": 100, "percent_of_heat": 1.3}, {"branch": 3, "at": "q = (1/21, 0, 3/23)", "equivalent_wavevectors": 12, "frequency_cm-1": 159, "speed_km_per_s": 9.0, "lifetime_ps": 50, "percent_of_heat": 1.0}, {"branch": 1, "at": "q = (1/21, 0, 0)", "equivalent_wavevectors": 6, "frequency_cm-1": 31, "speed_km_per_s": 4.9, "lifetime_ps": 190, "percent_of_heat": 1.0}, {"branch": 2, "at": "q = (2/21, 1/21, 3/23)", "equivalent_wavevectors": 24, "frequency_cm-1": 130, "speed_km_per_s": 5.4, "lifetime_ps": 65, "percent_of_heat": 0.9}, {"branch": 3, "at": "q = (1/7, 1/21, 1/23)", "equivalent_wavevectors": 24, "frequency_cm-1": 188, "speed_km_per_s": 6.8, "lifetime_ps": 35, "percent_of_heat": 0.9}, {"branch": 3, "at": "q = (1/21, 0, 2/23)", "equivalent_wavevectors": 12, "frequency_cm-1": 114, "speed_km_per_s": 9.2, "lifetime_ps": 33, "percent_of_heat": 0.8}, {"branch": 3, "at": "q = (2/21, 1/21, 0)", "equivalent_wavevectors": 12, "frequency_cm-1": 140, "speed_km_per_s": 7.7, "lifetime_ps": 48, "percent_of_heat": 0.7}], "heat_capacity_weighted_anharmonic_linewidth_percent_of_frequency": 0.33, "cubic_forces_at_classical_thermal_displacements_percent_of_harmonic": 13, "four_phonon_percent_of_heat_carrying_phonons_scattering": 5, "tunnelling_percent_of_conductivity": 0}, "ground_state": {"method": "r²SCAN", "program": "dft", "energy_above_hull_meV_per_atom": 0, "magnetic_order": "none"}, "notes_on_the_results": {"notes": ["Its phonons live so long that scattering by electrons, which is left out, may well dominate. So the conductivity may be several times too high, and fall too fast with temperature.", "The conductivity would be 6% higher without four-phonon scattering, and 4% lower in the relaxation-time approximation.", "Our own correction for the longest sound waves, which phono3py's mesh samples poorly, gives 4% of the conductivity.", "A separate calculation of its harmonic spectrum, by frozen waves, found no imaginary mode at its own wavevectors."]}, "run_times": {"this_property": ["Drawing of randomly displaced supercells: 1 s on 4 vCPUs (AMD EPYC).", "r²SCAN single point, 86 runs: from 6 s (18 atoms, 108 k-points) to 47 s (30 atoms, 144 k-points) on 16 vCPUs, summing to 24 min.", "r²SCAN single point, 4 runs (90 k-points): from 26 s (16 atoms) to 32 s (18 atoms) on 4 vCPUs (Intel Xeon), summing to 1.9 min.", "phono3py and FourPhonon, phonon Boltzmann transport with three-phonon scattering and randomly sampled four-phonon processes, after a fit of force constants to given forces (2 atoms, 10,143 three-phonon q-points): 11 min on 16 vCPUs (AMD EPYC).", "Together these used 9.6 vCPU-hours."]}}